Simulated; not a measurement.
{"formula": "PtSeS", "space_group": "R-3m", "property": "one free layer's structure and bands, and the energy to peel it off the crystal", "method": {"name": "r²SCAN+rVV10", "program": "dft", "known_error": "In our tests its exfoliation energies lay within the wide scatter of measurements for three crystals and 35% under the one measurement for a fourth, the gaps of 11 monolayers were on average a fifth narrower than tunnelling spectra give on a substrate (which itself narrows them), and the ionisation energies of three dichalcogenides were within 0.15 eV of the usual values on a substrate, so that with the narrow gaps their affinities came out 0.4 to 0.6 eV too large, while wide-gap BN's ionisation energy was 1.5 eV too small."}, "notes": ["The layer is polar, so its ionisation energies and affinities are for its lower face and then its upper one, by the heights in its structure.", "The layer's values leave out spin–orbit coupling, which can narrow a gap by several tenths of an eV, and move its edges, where they have Pt states.", "The shortest contact between the crystal's layers is S–S.", "The layer was relaxed with about 14 Å of vacuum between its images, keeping its symmetry, and wasn't tested for distortions or unstable vibrations. Its cell is converged to about 0.3% by its stress, with any steps made between relaxations in fixed cells.", "The space group and the ground state are the bulk crystal's, as are the sizes of the errors in the later notes, though their warnings about the method hold for the layer too."], "caution": "Some of these results are doubtful; see the notes after them.", "structure": {"free_layer": {"layer_group_in_its_standard_setting": "p3m1", "cell": {"a": 3.603, "b": 3.603, "gamma": 120.0}, "columns": ["element", "x", "y", "height_Å"], "atoms": [["Pt", 0.0, 0.0, 0.063], ["Se", 0.3333, 0.6667, -1.288], ["S", 0.6667, 0.3333, 1.288]], "relaxed_in": "r²SCAN+rVV10"}, "bulk_crystal": {"cell": {"a": 3.619, "c": 33.196}, "sites": [["Pt", "6c", 0, 0, 0.0851], ["Se", "6c", 0, 0, 0.3782], ["S", "6c", 0, 0, 0.2115]], "relaxed_in": "r²SCAN+rVV10", "starting_structure": "a calculated one from the Open Quantum Materials Database"}}, "values": {"exfoliation_energy_meV_per_Å2": 20.0, "exfoliation_energy_meV_per_atom": 75, "exfoliation_energy_from_a_better_stacking_meV_per_Å2": 22.2, "layer_band_gap_eV": 1.78, "layer_gap_is_direct": false, "layer_least_direct_gap_eV": 1.91, "layer_valence_top_at": "a point 0.4 of the way from Γ to K", "layer_conduction_bottom_at": "a point 0.5 of the way from Γ to M", "layer_ionisation_energy_eV": [5.93, 6.67], "layer_electron_affinity_eV": [4.15, 4.89], "layer_step_in_vacuum_level_eV": 0.74, "layer_magnetic_order": "none", "layer_thickness_between_outermost_nuclei_Å": 2.58, "layer_strain_when_freed_percent": -0.5, "layer_spacing_in_the_crystal_Å": 5.53, "shortest_contact_between_layers_Å": 3.63}, "ground_state": {"method": "r²SCAN+rVV10", "program": "dft", "energy_above_hull_meV_per_atom": 26, "magnetic_order": "none"}, "notes_on_the_results": {"notes": ["By an estimate from runs of rigid layers, the crystal would gain 2.2 meV/Å² by sliding its layers to another stacking.", "Where the edges lie is less sure than the gap, since other valleys may come close.", "The layer's gap in HSE06 isn't given, since that is set up only for a layer with a gap of its own whose two faces' vacuum levels differ by under 0.5 eV.", "In the DFT code's r²SCAN+rVV10, with no dipole correction, the layer's gap is 1.64 eV with spin–orbit coupling and 1.79 eV without. Without the dipole correction, the field of the layer's images can move both these results, so neither can be set against the 1.78 eV that it has with that correction.", "The gap with spin–orbit coupling isn't given as a value, since its run lacks a dipole correction.", "The remaining notes are on the crystal's structure and ground state.", "Another structure of this formula, one from the Materials Project in space group P3m1, lies 15 meV per atom below the crystal.", "At its size, the gap in r²SCAN+rVV10 is typically 20 to 40% too narrow, by our tests, and can be under half the real one."]}, "run_times": {"this_property": ["r²SCAN+rVV10 single point, 10 runs: from 3 s (3 atoms, 49 k-points, cell with vacuum) to 10 s (6 atoms, 324 k-points) on 4 vCPUs (AMD EPYC), summing to 68 s.", "r²SCAN+rVV10 single point, 2 runs (6 atoms, 324 k-points): 8 to 9 s each on 16 vCPUs (AMD EPYC).", "r²SCAN+rVV10 relaxation in a fixed cell, 3 runs (3 atoms, 81 k-points, cell with vacuum, 4 steps): 5 to 6 s each on 4 vCPUs (AMD EPYC), summing to 17 s.", "r²SCAN+rVV10 single point with band energies, 8 runs (3 atoms, 49 k-points, cell with vacuum): from 5 s (bands at 40 k-points) to 8 s (bands at 42 k-points) on 4 vCPUs (AMD EPYC), summing to 53 s.", "r²SCAN+rVV10+SOC single point with band energies (3 atoms, 36 k-points, bands at 13 k-points, cell with vacuum): 9 s on 4 vCPUs (AMD EPYC).", "r²SCAN+rVV10+SOC single point with band energies (3 atoms, 36 k-points, with a search for the band edges over many further k-points, cell with vacuum): 8 s on 16 vCPUs (AMD EPYC).", "Together these used 16 vCPU-minutes."]}}